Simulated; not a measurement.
{"formula": "La2CuO4", "space_group": "Cmce", "property": "relaxed structure and formation energy", "method": {"name": "r²SCAN", "program": "dft", "known_error": "On oxides and halides in our tests, it missed measured formation enthalpies by 0.07 eV per atom and volumes by 1% on average. Its competing phases and elements may have used any of our builds. Put on one zero, their energies agreed within 0.13 meV per atom in nine of ten, but about one magnetic run in fifty ended in another state."}, "notes": ["The hull is built from a list of measured and predicted phases of these elements, in the same method. Most of those were relaxed by a learned potential and then loosely by DFT, which in a few left the potential's cell as it was.", "In our tests the cohesive energies of 22 transition metals missed by 0.4 eV per atom on average, and a compound carries its elements' errors in proportion.", "A label such as O1 counts that element's sites, in the structure's order.", "The formation energy is relative to double hcp La, fcc Cu and O₂ molecules.", "A real form can lie above another if it is made at high pressure or temperature. DFT can also misrank two forms, as r²SCAN puts rutile above anatase, and hcp Co above bcc.", "Its gap is called direct or indirect in the zone of the magnetic cell, which is 3 times as large as the crystal's primitive cell and folds its bands.", "r²SCAN can choose the wrong magnetic order, or give one to a crystal that really has none."], "caution": "Some of these results are doubtful; see the notes after them.", "values": {"formation_energy_eV_per_atom": -2.85, "energy_above_hull_meV_per_atom": 25, "cohesive_energy_eV_per_atom": 6.15, "band_gap_eV": 0.88, "gap_is_direct": false, "least_direct_gap_eV": 0.99, "density_g_per_cm3": 7.05, "volume_Å3_per_atom": 13.63, "magnetic_order": "antiferromagnetic", "kind_of_order_is_decided_in_this_method": true, "net_moment_μB_per_formula_unit": 0.0, "dimensions_of_bonding": 3, "is_polar": false, "nearest_neighbours_Å": {"Cu–O": 1.91, "La–O": 2.33}, "neighbours": {"La": "9 O (8 at 2.33 to 2.74 and 1 at 3.13 Å)", "Cu": "6 O (4 at 1.91 and 2 at 2.46 Å)", "O1": "2 Cu at 1.91 Å (172° apart) and 4 La (2 at 2.58 and 2 at 2.70 Å)", "O2": "5 La (4 at 2.33 to 2.74 and 1 at 3.13 Å) and 1 Cu at 2.46 Å"}, "shortest_distances_of_other_pairs_Å": {"La–Cu": 3.23, "La–La": 3.65, "Cu–Cu": 3.81}, "lowest_mixture_of_other_formulas": [{"formula": "La4CuO7", "space_group": "C2/m", "share_of_atoms": 0.857, "formation_energy_eV_per_atom": -3.217, "structure_is_from": "Alexandria"}, {"formula": "CuO", "space_group": "C2/c", "share_of_atoms": 0.143, "formation_energy_eV_per_atom": -0.771, "structure_is_from": "the Materials Project"}], "energy_above_that_mixture_meV_per_atom": 18}, "measured": ["Measured at an unlisted temperature: a = 5.352 Å, b = 13.157 Å and c = 5.400 Å (Tuilier et al., Physica C Superconductivity, 1992; COD 1008541). The relaxed volume is 0.4% larger. In the measured cell, the relaxed fractional coordinates put every atom within 0.11 Å of its measured place.", "The measured magnetic order is antiferromagnetic, by neutron diffraction, on a powder (quoted by Tranquada, arXiv:cond-mat/0512115, 2005).", "The measured ordered moment of its Cu atoms is 0.6 μB, at a low temperature, by neutron diffraction, on a single crystal (quoted by Tranquada, arXiv:cond-mat/0512115, 2005).", "The measured Néel temperature is 325 K, by neutron scattering, on an annealed single crystal (quoted by Tranquada, arXiv:cond-mat/0512115, 2005).", "The measured speed of spin waves is 129.1 km/s, by inelastic neutron scattering, on a single crystal (quoted by Mason, arXiv:cond-mat/9812287, 1998).", "The measured Debye temperature is 385 K (quoted by Berggold et al., arXiv:cond-mat/0509414, 2005).", "The measured static permittivity is 23 ± 3, along b, at 4.2 K, by capacitance bridge at 10 kHz, on a single crystal (Reagor et al., Physical Review Letters, 1989). In this crystal's measurements the axes have been renamed where needed, so that they should be the calculated cell's. The papers may name them otherwise.", "A measured gap includes the effects of vibrations and of spin–orbit coupling, which usually narrow it, and an optical one is lower again by the exciton's binding. Where the gap is indirect, a value that isn't said to be direct or indirect may be the lowest direct gap.", "A real order can be non-collinear, or repeat over a longer distance than any of the few arrangements that are calculated.", "An ordered moment that is measured by neutrons includes the orbital part, and in an antiferromagnet is lowered by zero-point fluctuations of the spins, while a calculated one is the spin within a sphere.", "Measured: density 7.03 g/cm³ (single crystal, annealed in N2).", "Measured: volume 13.63 Å³/atom (diffraction).", "Measured: volume 13.58 Å³/atom (diffraction)."], "structure": {"cell": {"a": 5.324, "b": 13.143, "c": 5.454}, "sites": [["La", "8f", 0, 0.1389, 0.4888], ["Cu", "4a", 0, 0, 0], ["O", "8e", 0.25, 0.4901, 0.25], ["O", "8f", 0, 0.1856, 0.0517]], "relaxed_in": "r²SCAN", "before_relaxation": {"source": "a calculated one from the Materials Project", "space_group": "Cmc2_1", "cell": {"a": 5.381, "b": 39.516, "c": 5.439}, "sites": [["La", "4a", 0, 0.0367, 0], ["La", "4a", 0, 0.1296, 0.0034], ["La", "4a", 0, 0.2035, 0.5057], ["La", "4a", 0, 0.2964, 0.4836], ["La", "4a", 0, 0.3703, 0.9844], ["La", "4a", 0, 0.463, 0.9902], ["Cu", "4a", 0, 0.0831, 0.4977], ["Cu", "4a", 0, 0.2501, 0.9943], ["Cu", "4a", 0, 0.4168, 0.4944], ["O", "4a", 0, 0.0216, 0.5135], ["O", "4a", 0, 0.145, 0.466], ["O", "4a", 0, 0.188, 0.9582], ["O", "4a", 0, 0.3121, 0.0306], ["O", "4a", 0, 0.3545, 0.5305], ["O", "4a", 0, 0.4793, 0.5557], ["O", "8b", 0.247, 0.0834, 0.2453], ["O", "8b", 0.2484, 0.4165, 0.2472], ["O", "8b", 0.2497, 0.2521, 0.7434]]}}, "notes_on_the_results": {"notes": ["DFT reaches this structure both by itself and after a learned potential has taken the relaxation's first steps. No distortion of lower symmetry was looked for, except any that an order of spins or orbitals brings, so the crystal may be unstable against one.", "The crystal's relaxation began in space group Cmc2_1 with 42 atoms in the primitive cell, and ended within 0.03 Å of the higher symmetry of space group Cmce.", "Through its 9 O, La shares faces with 5 La and 4 Cu, edges with 4 La, and corners with 8 La and 1 Cu. Through its 6 O, Cu shares faces with 8 La, and corners with 2 La and 4 Cu (Cu–O–Cu 172°).", "The crystal lies 25 meV per atom above another structure of this formula, one from the Materials Project in space group I4/mmm. That structure has a formation energy of −2.874 eV per atom and 14.4 Å³ per atom, and is listed with 7 atoms in its primitive cell. On its own mesh of k-points, that structure's gap is 0.3 eV in r²SCAN (a full calculation may find another magnetic order, and a gap that differs by about 1 eV).", "The relaxed crystal is itself among the listed phases, one from the Materials Project, and the Materials Project or the COD lists a sample in its space group.", "Without a U, the gap in r²SCAN of a compound with moments on an open d shell can be several times too narrow."]}, "run_times": {"relaxation_and_ground_state": ["The learned potential PET-MAD, first guess at the structure, which DFT may not use (42 atoms): 13 s on 4 vCPUs (AMD EPYC).", "r²SCAN single point, 22 runs: from 16 s (42 atoms, 25 k-points, spin-polarised) to 6.1 min (84 atoms, 50 k-points, spin-polarised, light settings) on 16 vCPUs, summing to 38 min.", "r²SCAN relaxation, 8 runs: from 62 s (42 atoms, 100 k-points, spin-polarised, 2 steps) to 10 min (42 atoms, 100 k-points, spin-polarised, 8 steps) on 16 vCPUs (Intel Xeon), summing to 32 min.", "r²SCAN single point with band energies, 3 runs (42 atoms, 100 k-points, spin-polarised): from 3.0 min to 7.0 min (both of those: bands at 50 k-points) on 16 vCPUs (Intel Xeon), summing to 14 min.", "Together these used 23 vCPU-hours."]}}